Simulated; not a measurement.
{"formula": "BaSnO3", "space_group": "Pm-3m", "property": "large polarons", "method": {"name": "r²SCAN, by Fröhlich's model and Feynman's solution of it, from the band masses, the Born charges and the vibrations at Γ", "program": "dft", "known_error": "In our tests on six simple semiconductors and halides, the electrons' coupling lay within 20% of the value that follows from measurements in five (listed by Devreese, arXiv:cond-mat/0004497) and was half of it in CuCl (whose measured phonon we took from memory), and holes, edges of d or f bands and compounds of Pb, Bi or Po weren't tested."}, "notes": ["Spin–orbit coupling is left out. Where the edge is made of the p, d or f levels of Sn, it can change a mass severalfold, and the other values change with the mass.", "Masses are in electron masses, at the polar phonons' energy from each band edge, and α is the Fröhlich coupling. The model leaves out short-range forces, which can trap a carrier whatever its α.", "The remaining notes are on the crystal's structure and ground state.", "The gap of an oxide of Zn, Cd, In or tetravalent Sn in r²SCAN is often half the real one."], "caution": "Some of these results are doubtful; see the notes after them.", "values": {"electron_frohlich_coupling": 1.21, "electron_polaron_binding_meV": 72, "electron_polaron_mass_m_e": 0.24, "hole_frohlich_coupling": 3.55, "hole_polaron_binding_meV": 217, "hole_polaron_mass_m_e": 4.2, "mean_longitudinal_polar_phonon_meV": 58}, "structure": {"cell": {"a": 4.131}, "sites": [["Ba", "1a", 0, 0, 0], ["Sn", "1b", 0.5, 0.5, 0.5], ["O", "3c", 0, 0.5, 0.5]], "relaxed_in": "r²SCAN", "starting_structure": "a measured one from the Crystallography Open Database"}, "ground_state": {"method": "r²SCAN", "program": "dft", "energy_above_hull_meV_per_atom": 0, "magnetic_order": "none"}, "notes_on_the_results": {"notes": ["ε∞ is 4.35 and ε₀ is 18.3, and 1/ε∞ − 1/ε₀, as a mean over directions, is 0.175. The longitudinal polar modes that screen most lie between 48 and 88 meV.", "Electrons, at Γ: the conductivity mass is 0.20, and α uses ⟨√m⟩² = 0.20. Summed over the polar modes, α is 1.21, and with a mean phonon of 58 meV the length √(ħ/2mω) is 18.3 Å. The polaron is bound by 71.7 meV, and its mass is 0.24.", "Holes, at R: the conductivity mass is 1.8, and α uses ⟨√m⟩² = 1.7, over 3 bands. Summed over the polar modes, α is 3.55, and with a mean phonon of 58 meV the length √(ħ/2mω) is 6.2 Å. The polaron is bound by 217 meV, and its mass is 4.2. The bands' mixing, which is left out, would make the polaron heavier. By direction and band, the masses run from about 0.72 to 15 or more, so one mass stands for them only roughly."]}, "run_times": {"this_property": ["r²SCAN DFPT Γ-point phonons, permittivity and Born charges with their ground state (5 atoms, 256 k-points, 256-point k-mesh for the field's response in a reduced basis): 5.0 min on 4 vCPUs (Intel Xeon).", "r²SCAN single point with band energies, 2 runs (5 atoms, 128 k-points, bands at 49 k-points): 3 s each on 4 vCPUs (Intel Xeon).", "Together these used 20 vCPU-minutes."]}}